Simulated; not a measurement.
{"formula": "Ba2CrNbO6", "space_group": "Fm-3m", "property": "relaxed structure and formation energy", "method": {"name": "r²SCAN+U (U = 1 eV on Cr)", "program": "dft", "known_error": "On oxides and halides with a U in our tests, it missed measured formation enthalpies by 0.03 eV per atom and volumes by 1% on average. Its competing phases and elements may have used one too. Put on one zero, their energies agreed within 0.13 meV per atom in nine of ten, but about one magnetic run in fifty ended in another state."}, "notes": ["A learned potential took the relaxation's first steps, and DFT finished it. No distortion of lower symmetry was looked for, except any that an order of spins or orbitals brings, so the crystal may be unstable against one.", "The hull is built from a list of measured and predicted phases of these elements, in the same method. Most of those were relaxed by a learned potential and then loosely by DFT, which in a few left the potential's cell as it was.", "The energies of the metals with a U, and of O₂, F₂ and Cl₂, each have a shift that is fitted to measured formation enthalpies.", "The formation energy is relative to bcc Ba, Cr's fitted energy, bcc Nb and O₂'s fitted energy.", "Its gap is called direct or indirect in the zone of the magnetic cell, which is twice as large as the crystal's primitive cell and folds its bands.", "In our tests on oxides, the gap in r²SCAN with a U missed measured ones by 0.5 eV on average, and was about as often too wide as too narrow.", "r²SCAN+U can choose the wrong magnetic order, or give one to a crystal that really has none."], "values": {"formation_energy_eV_per_atom": -3.107, "energy_above_hull_meV_per_atom": 0, "band_gap_eV": 2.35, "gap_is_direct": false, "least_direct_gap_eV": 2.59, "density_g_per_cm3": 6.54, "volume_Å3_per_atom": 13.09, "magnetic_order": "antiferromagnetic", "kind_of_order_is_decided_in_this_method": true, "net_moment_μB_per_formula_unit": 0.0, "dimensions_of_bonding": 3, "is_polar": false, "nearest_neighbours_Å": {"Nb–O": 2.0, "Cr–O": 2.03, "Ba–O": 2.85}, "neighbours": {"Ba": "12 O at 2.85 Å [BaO₁₂ cuboctahedron]", "Cr": "6 O at 2.03 Å [CrO₆ octahedron]", "Nb": "6 O at 2.00 Å [NbO₆ octahedron]", "O": "1 Nb at 2.00 Å, 1 Cr at 2.03 Å (Nb–O–Cr 180°) and 4 Ba at 2.85 Å"}, "shortest_distances_of_other_pairs_Å": {"Ba–Cr": 3.49, "Ba–Nb": 3.49}, "lowest_mixture_of_other_formulas": [{"formula": "Ba5Nb4O15", "space_group": "P-3m1", "share_of_atoms": 0.4, "formation_energy_eV_per_atom": -3.303, "structure_is_from": "the Materials Project"}, {"formula": "BaCr2O4", "space_group": "Pmmn", "share_of_atoms": 0.35, "formation_energy_eV_per_atom": -2.611, "structure_is_from": "the Materials Project"}, {"formula": "Ba4Nb2O9", "space_group": "P6_3/m", "share_of_atoms": 0.25, "formation_energy_eV_per_atom": -3.234, "structure_is_from": "the Materials Project"}], "energy_above_that_mixture_meV_per_atom": -64}, "structure": {"cell": {"a": 8.06}, "sites": [["Ba", "8c", 0.25, 0.25, 0.25], ["Cr", "4a", 0, 0, 0], ["Nb", "4b", 0.5, 0.5, 0.5], ["O", "24e", 0.2515, 0, 0]], "relaxed_in": "r²SCAN+U (U = 1 eV on Cr)", "before_relaxation": {"source": "a calculated one from the Alexandria database", "space_group": "Fm-3m", "cell": {"a": 8.179}, "sites": [["Ba", "8c", 0.25, 0.25, 0.25], ["Cr", "4a", 0, 0, 0], ["Nb", "4b", 0.5, 0.5, 0.5], ["O", "24e", 0.2516, 0, 0]]}}, "notes_on_the_results": {"notes": ["Through its 12 O, Ba shares faces with 6 Ba, 4 Cr and 4 Nb, and corners with 12 Ba. Through its 6 O, Cr shares faces with 8 Ba, and corners with 6 Nb. Through its 6 O, Nb shares faces with 8 Ba, and corners with 6 Cr.", "Another structure of this formula, one from the Materials Project in space group P6_3/mmc, lies 3 meV per atom above the crystal, which counts as a tie, and its volume is about 3% larger.", "Occupations of the d shells' natural orbitals, out of 1 for each spin, with U = 1 eV on Cr: Cr, majority 0.98 × 3, 0.30 × 2 and minority 0.23 × 2, 0.10 × 3."]}, "run_times": {"relaxation_and_ground_state": ["The learned potential PET-OMat, first guess at the structure, which DFT may not use (10 atoms): 11 s on 4 vCPUs (Intel Xeon).", "r²SCAN+U single point, 8 runs: from 8 s (10 atoms, 4×4×4 k-mesh, spin-polarised) to 17 s (10 atoms, 432 k-points, spin-polarised) on 4 vCPUs (AMD EPYC), summing to 1.7 min.", "r²SCAN+U single point (20 atoms, 216 k-points, spin-polarised): 12 s on 16 vCPUs (AMD EPYC).", "r²SCAN+U relaxation (10 atoms, 4×4×4 k-mesh, spin-polarised, 5 steps): 12 s on 4 vCPUs (AMD EPYC).", "r²SCAN+U single point with band energies, 2 runs (20 atoms, 216 k-points, spin-polarised): 16 s (bands at 13 k-points) and 19 s (bands at 44 k-points) on 16 vCPUs (AMD EPYC).", "Together these used 21 vCPU-minutes."]}}